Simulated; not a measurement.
{"formula": "Ca3NiCu", "space_group": "P2_1/m", "property": "magnetic ground state among collinear orders", "method": {"name": "r²SCAN", "program": "dft", "known_error": "On metals of V to Ni other than oxides and halides in our tests, it told rightly whether a magnet has a net moment or is an antiferromagnet in 82 of 96, made strong magnets' net moments 14% too large on average, and gave moments to 13 of 22 that have no magnetic order. Its competing phases and elements may have used any of our builds. Put on one zero, their energies agreed within 0.13 meV per atom in nine of ten, but about one magnetic run in fifty ended in another state."}, "notes": ["The moments are spins alone, and a site's is that within a sphere whose radius is about 0.4 of its atom's shortest bond.", "Plain r²SCAN's moments in the antiferromagnetic metals that we tested were about right where the measured ones are large, but 1 to 2 μB too high where those are about 2 μB or less. Plain r²SCAN also gives moments, small or large, to many metals that have no magnetic order."], "caution": "Some of these results are doubtful; see the notes after them.", "values": {"magnetic_order": "antiferromagnetic", "kind_of_order_is_decided_in_this_method": false, "net_moment_μB_per_formula_unit": 0.0, "site_moments_μB": {"Ni": [0.2, -0.2]}, "list_of_orders": [{"order": "the ground state's order (spins opposed in all of the Ni–Ni pairs at 7.92 Å and all at 7.94 Å)", "energy_meV_per_magnetic_atom": -2.4}, {"order": "spins opposed in none of the Ni–Ni pairs at 7.92 Å and all at 7.94 Å", "energy_meV_per_magnetic_atom": -1.9}, {"order": "spins opposed in all of the Ni–Ni pairs at 7.92 Å and none at 7.94 Å", "energy_meV_per_magnetic_atom": -0.4}, {"order": "parallel spins", "energy_meV_per_magnetic_atom": 0}]}, "structure": {"cell": {"a": 7.924, "b": 4.082, "c": 8.441, "beta": 109.45}, "sites": [["Ca", "2e", 0.092, 0.25, 0.2395], ["Ca", "2e", 0.303, 0.25, 0.923], ["Ca", "2e", 0.6521, 0.25, 0.4103], ["Ni", "2e", 0.0419, 0.25, 0.5601], ["Cu", "2e", 0.6335, 0.25, 0.8012]], "relaxed_in": "r²SCAN", "starting_structure": "a calculated one from the Alexandria database"}, "ground_state": {"method": "r²SCAN", "program": "dft", "energy_above_hull_meV_per_atom": 57}, "notes_on_the_results": {"notes": ["By their coarse meshes of k-points, the list's energies can be several meV off.", "The magnetic order is undecided, since the lowest states are too close to rank with confidence. The values are for one of them. Spins are parallel out to 6.21 Å, and opposed in all of the Ni–Ni pairs at 7.93 Å and in none at 8.16 Å. The spins form alternating (1 0 −1) layers, 6.7 Å apart. DFT often gives a metal weak moments that the real one lacks, so this one's may not be real.", "This is the lowest state found from 11 collinear starts. The list's distances and energies, per Ni, are from rougher runs with fewer k-points, on the structure relaxed from parallel spins. With the full k-points, and relaxed only where that promised a gain, this state lies 2.5 meV per Ni below parallel spins. Relaxing this order promised next to no gain, so its structure is the one to which the parallel start relaxed. The list leaves out the state without moments, which lies at +1.2."]}}